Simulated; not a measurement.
{"formula": "Ag2PuO4", "space_group": "P2/m", "property": "magnetic ground state among collinear orders", "method": {"name": "r²SCAN", "program": "dft", "known_error": "On compounds of Ce, Yb and the actinides in our tests, it told rightly whether a magnet has a net moment or is an antiferromagnet in 29 of 41, and gave moments to 30 of 43 that have no magnetic order."}, "notes": ["The moments are spins alone, and a site's is that within a sphere whose radius is about 0.4 of its atom's shortest bond.", "A label such as O2 counts that element's sites, in the structure's order.", "The values with spin–orbit coupling rest on a further run, with no atom moved and the spins started along c. All the others leave it out. A small change in an actinide's spin doesn't show that the coupling matters little.", "A partly filled 5f shell has several states in r²SCAN, and a calculation can end in one that is up to 0.1 eV per atom above the lowest, with another gap and another ranking of the magnetic orders. An order of the 5f electrons can distort a crystal far more here than it really does: in our tests it strained a cubic one by 3.5%.", "The moments on plutonium are the spins alone, without the orbital moment, which opposes the spin and is usually as large or larger. The real moments on plutonium, and their order, may be quite different, or they may vanish.", "r²SCAN puts the filled 5f levels of plutonium too high and the empty ones too low, so the real gap may be much wider than r²SCAN's, as it was by 1.5 to 2 eV in our tests of three dioxides."], "caution": "Some of these results are doubtful; see the notes after them.", "values": {"magnetic_order": "ferromagnetic", "kind_of_order_is_decided_in_this_method": false, "net_moment_μB_per_formula_unit": 2.0, "magnetisation_T": 0.18, "site_moments_μB": {"Pu": 1.67, "O2": -0.1}, "with_spin_orbit": {"sizes_of_spin_moments_μB": {"Pu": 1.53}, "net_spin_moment_μB_per_formula_unit": 1.86}, "without_it_on_the_same_k_points": {"sizes_of_spin_moments_μB": {"Pu": 1.67}, "net_spin_moment_μB_per_formula_unit": 2.0}, "list_of_orders_from_another_structure_or_filling": [{"order": "parallel spins with another filling of the orbitals", "energy_meV_per_magnetic_atom": -100}, {"order": "spins opposed in none of the Pu–Pu pairs at 3.67 Å and half at 6.29 Å", "energy_meV_per_magnetic_atom": -100}, {"order": "spins opposed in all of the Pu–Pu pairs at 3.67 Å and all at 6.29 Å", "energy_meV_per_magnetic_atom": -38}, {"order": "spins opposed in half of the Pu–Pu pairs at 3.67 Å and none at 6.29 Å", "energy_meV_per_magnetic_atom": -8.9}, {"order": "parallel spins", "energy_meV_per_magnetic_atom": 0}]}, "structure": {"cell": {"a": 6.265, "b": 3.624, "c": 6.355, "beta": 116.74}, "sites": [["Ag", "1a", 0, 0, 0], ["Ag", "1g", 0.5, 0, 0.5], ["Pu", "1e", 0.5, 0.5, 0], ["O", "2m", 0.3724, 0, 0.1368], ["O", "2n", 0.2234, 0.5, 0.7441]], "relaxed_in": "r²SCAN", "starting_structure": "a calculated one from the Alexandria database"}, "ground_state": {"method": "r²SCAN", "program": "dft", "energy_above_hull_meV_per_atom": 63}, "notes_on_the_results": {"notes": ["By their coarse meshes of k-points, the list's energies can be several meV off.", "The runs in the list of orders had another structure, spin state or filling of the orbitals than the ground state, so their energies don't measure the coupling of its spins.", "The crystal's relaxation began in space group Cmmm with 7 atoms in the primitive cell, and didn't keep that symmetry.", "The magnetic order is undecided, since the lowest states are too close to rank with confidence. One of them has opposed spins and no net moment, and the values are for another.", "No state is clearly lower than this one, of those found from 18 collinear starts. The list's distances and energies, per Pu, are from rougher runs with fewer k-points, on the structure to which parallel spins first relaxed. With the two compared states relaxed and with the full k-points, the best other state lies 0.1 meV per Pu lower. That is so slight that parallel spins are shown by convention. The gap depends on the order: in r²SCAN and on the same k-points, another state, with opposed spins and no net moment, has a gap that is 0.06 eV wider. The list leaves out further states, from −8.6 up. In the list, the state at 0 is a metal.", "Parallel spins gain 111 meV per Pu by a distortion that changes the crystal's symmetry, to which an opposed order led, and the comparison allows for that. Much of that gain may come from another filling of the f orbitals, and not from the atoms' moves."]}}